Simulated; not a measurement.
{"formula": "Zn2Ge3O8", "space_group": "P4_332", "property": "shifts of the vibrations at Γ with pressure", "method": {"name": "harmonic modes at Γ, from force constants by perturbation theory in r²SCAN, in cells with 2% less and more volume, with the shape and atoms relaxed", "program": "The DFT code, with our own scripts for the modes and their slopes", "known_error": "In our tests on 14 insulators without moments, half of 62 measured slopes, all under 10 cm⁻¹ per GPa, were met within 0.4, and nine in ten within 1.1."}, "notes": ["A Grüneisen parameter is −d ln ν/d ln V, and a slope is that times the frequency over the bulk modulus, both at zero pressure and 0 K.", "In our tests, two codes' Grüneisen parameters differed by up to 0.15 for lines above 170 cm⁻¹, and mostly by up to 0.4 for those from 90 to 150, and none under 90 was compared. For a line near 90 cm⁻¹ that pressure softens fast, they were −5.9 and −4.4.", "Polar modes are taken at their transverse frequencies.", "The remaining notes are on the crystal's structure and ground state.", "The gap in r²SCAN is typically 20 to 30% too narrow, by our tests."], "structure": {"cell": {"a": 8.217}, "sites": [["Zn", "8c", 0.0026, 0.0026, 0.0026], ["Ge", "12d", 0.125, 0.3714, 0.8786], ["O", "8c", 0.3877, 0.3877, 0.3877], ["O", "24e", 0.0986, 0.1394, 0.3959]], "relaxed_in": "r²SCAN", "starting_structure": "a calculated one from the Materials Project"}, "values": {"highest_mode_slope_cm-1_per_GPa": 5.2, "highest_mode_gruneisen_parameter": 1.1, "least_gruneisen_parameter_of_modes_from_50_cm-1": -0.7, "modes": [{"frequency_cm-1": 113, "symmetry": "A1", "allowed_in": "Raman", "gruneisen_parameter": -0.6, "slope_cm-1_per_GPa": -0.4, "kinetic_energy_and_motion": "Zn 55%, Ge 33%"}, {"frequency_cm-1": 114, "symmetry": "E", "allowed_in": "Raman", "gruneisen_parameter": -0.7, "slope_cm-1_per_GPa": -0.5, "kinetic_energy_and_motion": "Ge 52%, Zn 30%, O 18%"}, {"frequency_cm-1": 124, "symmetry": "T2", "allowed_in": "Raman", "gruneisen_parameter": 0.1, "slope_cm-1_per_GPa": 0.1, "kinetic_energy_and_motion": "Zn 56%, Ge 31%"}, {"frequency_cm-1": 126, "symmetry": "T1", "allowed_in": "infrared", "gruneisen_parameter": -0.5, "slope_cm-1_per_GPa": -0.4, "kinetic_energy_and_motion": "Ge 47%, Zn 31%, O 21%"}, {"frequency_cm-1": 145, "symmetry": "E", "allowed_in": "Raman", "gruneisen_parameter": 0.7, "slope_cm-1_per_GPa": 0.6, "kinetic_energy_and_motion": "Zn 59%, Ge 27%"}, {"frequency_cm-1": 145, "symmetry": "A2", "allowed_in": "neither Raman nor infrared", "gruneisen_parameter": 0.0, "slope_cm-1_per_GPa": 0.0, "kinetic_energy_and_motion": "Zn 50%, Ge 38%"}, {"frequency_cm-1": 161, "symmetry": "T2", "allowed_in": "Raman", "gruneisen_parameter": 0.8, "slope_cm-1_per_GPa": 0.8, "kinetic_energy_and_motion": "Ge 50%, Zn 36%"}, {"frequency_cm-1": 164, "symmetry": "T1", "allowed_in": "infrared", "gruneisen_parameter": 1.0, "slope_cm-1_per_GPa": 1.0, "kinetic_energy_and_motion": "Zn 62%, Ge 31%"}, {"frequency_cm-1": 165, "symmetry": "E", "allowed_in": "Raman", "gruneisen_parameter": 1.2, "slope_cm-1_per_GPa": 1.2, "kinetic_energy_and_motion": "Zn 55%, Ge 34%"}, {"frequency_cm-1": 167, "symmetry": "T2", "allowed_in": "Raman", "gruneisen_parameter": 0.8, "slope_cm-1_per_GPa": 0.8, "kinetic_energy_and_motion": "Zn 70%, Ge 20%"}, {"frequency_cm-1": 170, "symmetry": "T1", "allowed_in": "infrared", "gruneisen_parameter": 1.28, "slope_cm-1_per_GPa": 1.3, "kinetic_energy_and_motion": "Zn 79%, Ge 16%"}, {"frequency_cm-1": 188, "symmetry": "A2", "allowed_in": "neither Raman nor infrared", "gruneisen_parameter": 1.45, "slope_cm-1_per_GPa": 1.7, "kinetic_energy_and_motion": "Zn 48%, Ge 41%"}, {"frequency_cm-1": 190, "symmetry": "T2", "allowed_in": "Raman", "gruneisen_parameter": 1.08, "slope_cm-1_per_GPa": 1.3, "kinetic_energy_and_motion": "Zn 54%, Ge 39%"}, {"frequency_cm-1": 202, "symmetry": "T1", "allowed_in": "infrared", "gruneisen_parameter": 0.8, "slope_cm-1_per_GPa": 1.0, "kinetic_energy_and_motion": "Ge 60%, O 25%, Zn 15%"}, {"frequency_cm-1": 204, "symmetry": "T2", "allowed_in": "Raman", "gruneisen_parameter": 1.23, "slope_cm-1_per_GPa": 1.5, "kinetic_energy_and_motion": "Ge 58%, Zn 22%, O 21%"}, {"frequency_cm-1": 207, "symmetry": "T1", "allowed_in": "infrared", "gruneisen_parameter": 1.22, "slope_cm-1_per_GPa": 1.5, "kinetic_energy_and_motion": "Zn 50%, O 28%, Ge 22%"}, {"frequency_cm-1": 238, "symmetry": "A1", "allowed_in": "Raman", "gruneisen_parameter": 1.38, "slope_cm-1_per_GPa": 2.0, "kinetic_energy_and_motion": "Zn 38%, Ge 33%, O 28%"}, {"frequency_cm-1": 251, "symmetry": "T2", "allowed_in": "Raman", "gruneisen_parameter": 0.62, "slope_cm-1_per_GPa": 1.0, "kinetic_energy_and_motion": "O 47%, Ge 27%, Zn 26%"}, {"frequency_cm-1": 252, "symmetry": "T1", "allowed_in": "infrared", "gruneisen_parameter": 0.48, "slope_cm-1_per_GPa": 0.7, "kinetic_energy_and_motion": "O 63%, Ge 37%"}, {"frequency_cm-1": 252, "symmetry": "E", "allowed_in": "Raman", "gruneisen_parameter": 0.44, "slope_cm-1_per_GPa": 0.7, "kinetic_energy_and_motion": "O 77%, Ge 19%"}, {"frequency_cm-1": 270, "symmetry": "E", "allowed_in": "Raman", "gruneisen_parameter": 0.22, "slope_cm-1_per_GPa": 0.4, "kinetic_energy_and_motion": "Ge 70%, O 27%"}, {"frequency_cm-1": 284, "symmetry": "T2", "allowed_in": "Raman", "gruneisen_parameter": 0.55, "slope_cm-1_per_GPa": 0.9, "kinetic_energy_and_motion": "O 72%, Ge 23%"}, {"frequency_cm-1": 291, "symmetry": "T1", "allowed_in": "infrared", "gruneisen_parameter": 0.82, "slope_cm-1_per_GPa": 1.5, "kinetic_energy_and_motion": "O 49%, Ge 48%"}, {"frequency_cm-1": 295, "symmetry": "E", "allowed_in": "Raman", "gruneisen_parameter": 1.22, "slope_cm-1_per_GPa": 2.2, "kinetic_energy_and_motion": "O 62%, Ge 23%, Zn 15%"}, {"frequency_cm-1": 310, "symmetry": "T2", "allowed_in": "Raman", "gruneisen_parameter": 1.05, "slope_cm-1_per_GPa": 2.0, "kinetic_energy_and_motion": "O 75%"}, {"frequency_cm-1": 319, "symmetry": "E", "allowed_in": "Raman", "gruneisen_parameter": 1.68, "slope_cm-1_per_GPa": 3.3, "kinetic_energy_and_motion": "Ge 36%, O 35%, Zn 29%"}, {"frequency_cm-1": 324, "symmetry": "T1", "allowed_in": "infrared", "gruneisen_parameter": 0.96, "slope_cm-1_per_GPa": 1.9, "kinetic_energy_and_motion": "O 75%, Ge 18%"}, {"frequency_cm-1": 328, "symmetry": "A2", "allowed_in": "neither Raman nor infrared", "gruneisen_parameter": 0.44, "slope_cm-1_per_GPa": 0.9, "kinetic_energy_and_motion": "O 68%, Ge 32%"}, {"frequency_cm-1": 340, "symmetry": "T1", "allowed_in": "infrared", "gruneisen_parameter": 1.17, "slope_cm-1_per_GPa": 2.5, "kinetic_energy_and_motion": "Ge 63%, O 32%"}, {"frequency_cm-1": 357, "symmetry": "T2", "allowed_in": "Raman", "gruneisen_parameter": 0.84, "slope_cm-1_per_GPa": 1.9, "kinetic_energy_and_motion": "Ge 64%, O 30%"}, {"frequency_cm-1": 392, "symmetry": "T1", "allowed_in": "infrared", "gruneisen_parameter": 0.88, "slope_cm-1_per_GPa": 2.1, "kinetic_energy_and_motion": "O 61%, Ge 28%"}, {"frequency_cm-1": 395, "symmetry": "A1", "allowed_in": "Raman", "gruneisen_parameter": 1.45, "slope_cm-1_per_GPa": 3.5, "kinetic_energy_and_motion": "O 79%"}, {"frequency_cm-1": 406, "symmetry": "T2", "allowed_in": "Raman", "gruneisen_parameter": 1.29, "slope_cm-1_per_GPa": 3.2, "kinetic_energy_and_motion": "O 71%, Ge 26%"}, {"frequency_cm-1": 410, "symmetry": "E", "allowed_in": "Raman", "gruneisen_parameter": 1.17, "slope_cm-1_per_GPa": 2.9, "kinetic_energy_and_motion": "O 90%; stretches Ge–O"}, {"frequency_cm-1": 428, "symmetry": "T1", "allowed_in": "infrared", "gruneisen_parameter": 1.23, "slope_cm-1_per_GPa": 3.2, "kinetic_energy_and_motion": "O 86%; stretches Ge–O"}, {"frequency_cm-1": 438, "symmetry": "T1", "allowed_in": "infrared", "gruneisen_parameter": 1.01, "slope_cm-1_per_GPa": 2.7, "kinetic_energy_and_motion": "O 81%, Ge 19%; stretches Ge–O"}, {"frequency_cm-1": 442, "symmetry": "A2", "allowed_in": "neither Raman nor infrared", "gruneisen_parameter": 0.83, "slope_cm-1_per_GPa": 2.2, "kinetic_energy_and_motion": "Ge 73%, O 27%"}, {"frequency_cm-1": 442, "symmetry": "E", "allowed_in": "Raman", "gruneisen_parameter": 1.48, "slope_cm-1_per_GPa": 4.0, "kinetic_energy_and_motion": "O 91%; stretches Ge–O"}, {"frequency_cm-1": 468, "symmetry": "T2", "allowed_in": "Raman", "gruneisen_parameter": 1.28, "slope_cm-1_per_GPa": 3.7, "kinetic_energy_and_motion": "O 91%; stretches Ge–O"}, {"frequency_cm-1": 485, "symmetry": "T2", "allowed_in": "Raman", "gruneisen_parameter": 0.83, "slope_cm-1_per_GPa": 2.5, "kinetic_energy_and_motion": "O 94%; stretches Ge–O"}, {"frequency_cm-1": 513, "symmetry": "A2", "allowed_in": "neither Raman nor infrared", "gruneisen_parameter": 2.11, "slope_cm-1_per_GPa": 6.6, "kinetic_energy_and_motion": "O 94%; stretches Zn–O and Ge–O"}, {"frequency_cm-1": 526, "symmetry": "T2", "allowed_in": "Raman", "gruneisen_parameter": 1.56, "slope_cm-1_per_GPa": 5.0, "kinetic_energy_and_motion": "O 87%; stretches Ge–O"}, {"frequency_cm-1": 539, "symmetry": "T1", "allowed_in": "infrared", "gruneisen_parameter": 1.57, "slope_cm-1_per_GPa": 5.2, "kinetic_energy_and_motion": "O 88%; stretches Ge–O"}, {"frequency_cm-1": 551, "symmetry": "A1", "allowed_in": "Raman", "gruneisen_parameter": 1.07, "slope_cm-1_per_GPa": 3.6, "kinetic_energy_and_motion": "O 90%; stretches Ge–O"}, {"frequency_cm-1": 564, "symmetry": "T1", "allowed_in": "infrared", "gruneisen_parameter": 1.27, "slope_cm-1_per_GPa": 4.4, "kinetic_energy_and_motion": "O 84%; stretches Ge–O"}, {"frequency_cm-1": 572, "symmetry": "A1", "allowed_in": "Raman", "gruneisen_parameter": 1.17, "slope_cm-1_per_GPa": 4.1, "kinetic_energy_and_motion": "O 92%; stretches Ge–O"}, {"frequency_cm-1": 583, "symmetry": "T1", "allowed_in": "infrared", "gruneisen_parameter": 0.97, "slope_cm-1_per_GPa": 3.5, "kinetic_energy_and_motion": "O 97%; stretches Ge–O"}, {"frequency_cm-1": 583, "symmetry": "E", "allowed_in": "Raman", "gruneisen_parameter": 1.02, "slope_cm-1_per_GPa": 3.6, "kinetic_energy_and_motion": "O 94%; stretches Ge–O"}, {"frequency_cm-1": 605, "symmetry": "A2", "allowed_in": "neither Raman nor infrared", "gruneisen_parameter": 0.91, "slope_cm-1_per_GPa": 3.4, "kinetic_energy_and_motion": "O 91%; stretches Ge–O"}, {"frequency_cm-1": 613, "symmetry": "T2", "allowed_in": "Raman", "gruneisen_parameter": 1.31, "slope_cm-1_per_GPa": 4.9, "kinetic_energy_and_motion": "O 92%; stretches Ge–O"}, {"frequency_cm-1": 618, "symmetry": "T1", "allowed_in": "infrared", "gruneisen_parameter": 1.17, "slope_cm-1_per_GPa": 4.4, "kinetic_energy_and_motion": "O 94%; stretches Ge–O"}, {"frequency_cm-1": 622, "symmetry": "E", "allowed_in": "Raman", "gruneisen_parameter": 1.21, "slope_cm-1_per_GPa": 4.6, "kinetic_energy_and_motion": "O 92%; stretches Ge–O"}, {"frequency_cm-1": 630, "symmetry": "T2", "allowed_in": "Raman", "gruneisen_parameter": 0.93, "slope_cm-1_per_GPa": 3.6, "kinetic_energy_and_motion": "O 95%; stretches Ge–O"}, {"frequency_cm-1": 661, "symmetry": "T2", "allowed_in": "Raman", "gruneisen_parameter": 1.1, "slope_cm-1_per_GPa": 4.5, "kinetic_energy_and_motion": "O 97%; stretches Ge–O"}, {"frequency_cm-1": 677, "symmetry": "E", "allowed_in": "Raman", "gruneisen_parameter": 1.24, "slope_cm-1_per_GPa": 5.1, "kinetic_energy_and_motion": "O 93%; stretches Ge–O and Zn–O"}, {"frequency_cm-1": 701, "symmetry": "T1", "allowed_in": "infrared", "gruneisen_parameter": 1.08, "slope_cm-1_per_GPa": 4.6, "kinetic_energy_and_motion": "O 91%; stretches Ge–O"}, {"frequency_cm-1": 723, "symmetry": "T2", "allowed_in": "Raman", "gruneisen_parameter": 0.94, "slope_cm-1_per_GPa": 4.2, "kinetic_energy_and_motion": "O 93%; stretches Ge–O"}, {"frequency_cm-1": 731, "symmetry": "T1", "allowed_in": "infrared", "gruneisen_parameter": 1.09, "slope_cm-1_per_GPa": 4.9, "kinetic_energy_and_motion": "O 92%; stretches Ge–O and Zn–O"}, {"frequency_cm-1": 731, "symmetry": "E", "allowed_in": "Raman", "gruneisen_parameter": 0.87, "slope_cm-1_per_GPa": 3.9, "kinetic_energy_and_motion": "O 96%; stretches Ge–O"}, {"frequency_cm-1": 745, "symmetry": "T2", "allowed_in": "Raman", "gruneisen_parameter": 0.94, "slope_cm-1_per_GPa": 4.3, "kinetic_energy_and_motion": "O 94%; stretches Ge–O"}, {"frequency_cm-1": 757, "symmetry": "T2", "allowed_in": "Raman", "gruneisen_parameter": 1.11, "slope_cm-1_per_GPa": 5.1, "kinetic_energy_and_motion": "O 97%; stretches Zn–O and Ge–O"}, {"frequency_cm-1": 767, "symmetry": "T1", "allowed_in": "infrared", "gruneisen_parameter": 1.11, "slope_cm-1_per_GPa": 5.2, "kinetic_energy_and_motion": "O 95%; stretches Zn–O and Ge–O"}, {"frequency_cm-1": 770, "symmetry": "A1", "allowed_in": "Raman", "gruneisen_parameter": 1.16, "slope_cm-1_per_GPa": 5.5, "kinetic_energy_and_motion": "O 99%; stretches Zn–O and Ge–O"}, {"frequency_cm-1": 774, "symmetry": "A2", "allowed_in": "neither Raman nor infrared", "gruneisen_parameter": 1.1, "slope_cm-1_per_GPa": 5.2, "kinetic_energy_and_motion": "O 98%; stretches Ge–O and Zn–O"}], "bulk_modulus_GPa": 163}, "ground_state": {"method": "r²SCAN", "program": "dft", "energy_above_hull_meV_per_atom": 5, "magnetic_order": "none"}, "notes_on_the_results": {"notes": ["A separate calculation of its harmonic spectrum, by frozen waves, found no imaginary mode at its own wavevectors."]}, "run_times": {"this_property": ["r²SCAN relaxation in a fixed cell, 3 runs (52 atoms, 5×5×5 k-mesh): from 25 s (2 steps) to 47 s (5 steps) on 16 vCPUs (AMD EPYC), summing to 1.9 min.", "r²SCAN DFPT Γ-point phonons with their ground state, 3 runs (52 atoms, 3×3×3 k-mesh): 1.7 to 1.9 min each on 16 vCPUs (AMD EPYC), summing to 5.3 min.", "Together these used 1.9 vCPU-hours."]}}